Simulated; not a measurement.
{"formula": "AgPtTeO6", "space_group": "C2/c", "property": "surface energy and band edges", "of": {"face": "(1 1 0)", "termination": "PtO (out of PtTeO2), with half a plane of O at 0.19 Å, half a plane of O at 1.26 Å, TeO (out of PtTeO2) at 1.44 Å and O at 2.87 Å beneath it as cut"}, "method": {"name": "r²SCAN on a slab, with HSE06 for the band edges that are marked so", "program": "dft", "known_error": "Magnets with a gap are untested, and on ten faces of other crystals ionisation energies were on average 0.8 eV too low in r²SCAN and 0.4 eV off in HSE06, and up to 1.7 and 1.1 too low."}, "notes": ["The slab was started in the crystal's magnetic order, and no other was tried at the face.", "The band edges given are the crystal's own.", "The surface stress is rough: in our test on one face of a metal, it went from 0.8 to 1.9 N/m with the mesh and the thickness.", "The moments are sizes, for each element's outermost atoms, however deep those lie. Each is within a sphere whose radius is about 0.4 of its atom's shortest bond, so a change in that bond at the face changes the value by that alone.", "The cut isn't flat, but goes round some atoms.", "The cut breaks 8.0 Ag–O (2.20 to 2.55 Å) and 8.0 Pt–O (2.00 to 2.02 Å) bonds per nm², for the two new faces together.", "The slab's atoms weren't shaken in DFT, so any distortion that orders the orbitals at the face may have been missed. In our tests with a U on six faces whose ions have a choice of orbitals, shaking lowered two surface energies, by 12 and 23%.", "The slab is bare and stoichiometric. A learned potential (PET-OMat) chose its cut and starting positions, from which r²SCAN relaxed it, with its middle held. A reconstruction may have been missed.", "The values leave out spin–orbit coupling.", "The remaining notes are on the crystal's structure and ground state.", "r²SCAN can choose the wrong magnetic order, or give one to a crystal that really has none."], "caution": "Some of these results are doubtful; see the notes after them.", "structure": {"cell": {"a": 5.298, "b": 8.891, "c": 9.653, "beta": 95.99}, "sites": [["Ag", "4a", 0, 0, 0], ["Pt", "4e", 0, 0.3301, 0.25], ["Te", "4e", 0, 0.6638, 0.25], ["O", "8f", 0.118, 0.4991, 0.6407], ["O", "8f", 0.1608, 0.1855, 0.6392], ["O", "8f", 0.1728, 0.1797, 0.1353]], "relaxed_in": "r²SCAN", "starting_structure": "a calculated one from the Alexandria database", "slab": {"atoms": 90, "thickness_A": 22.7, "surface_cell": {"a": 5.17, "b": 9.65, "gamma": 86.9}}}, "values": {"surface_energy_J_per_m2": 1.36, "ionisation_energy_eV": 6.31, "electron_affinity_eV": 6.2, "ionisation_energy_hse06_eV": 6.6, "electron_affinity_hse06_eV": 5.33, "work_function_eV": 6.26, "gap_at_face_eV": 0.0, "tensile_surface_stress_averaged_over_directions_N_per_m": -0.6, "outer_atoms_move_out_from_slab_middle_A": {"O": -0.18, "Pt": -0.29}, "moment_within_spheres_of_topmost_atoms_μB": {"Ag": 0.3}, "their_moment_within_spheres_in_the_crystal_μB": {"Ag": 0.37}}, "ground_state": {"method": "r²SCAN", "program": "dft", "energy_above_hull_meV_per_atom": 0, "magnetic_order": "antiferromagnetic"}, "notes_on_the_results": {"notes": ["The slab has next to no gap. That may be because its faces have states of their own, but also because its d or f electrons have filled other orbitals than in the crystal, so all its values are doubtful.", "HSE06 was run on a mesh that is coarse for a slab with no gap, so its band edges are less sure.", "HSE06 changes the step in potential across the face by 0.6 eV, far more than usual, so its band edges are less sure.", "The remaining notes are on the crystal's structure and ground state.", "The crystal's relaxation began in space group P-31c with 18 atoms in the primitive cell, and didn't keep that symmetry.", "Without a U, the gap in r²SCAN of a compound with moments on an open d shell can be several times too narrow."]}, "run_times": {"this_property": ["The learned potential PET-OMat, first guess at the structure, which DFT may not use (18 atoms): 12 s on 4 vCPUs (AMD EPYC).", "The learned potential PET-OMat, screening and relaxations of candidate slabs, 4 runs: from 1.7 min (at most 96 atoms, 1 face) to 10 min (at most 96 atoms, 14 faces) on 16 vCPUs (AMD EPYC), summing to 18 min.", "r²SCAN single point, 19 runs (spin-polarised): from 20 s (18 atoms, 144 k-points) to 11 min (108 atoms, 77 k-points, cell with vacuum) on 16 vCPUs, summing to 75 min.", "r²SCAN relaxation in a fixed cell, 12 runs (spin-polarised, cell with vacuum): from 1.8 min (36 atoms, 25 k-points, 6 steps) to 10 min (90 atoms, 28 k-points, 7 steps) on 16 vCPUs, summing to 53 min.", "r²SCAN single point with band energies, 3 runs (spin-polarised): from 14 s (18 atoms, 108 k-points, bands at 1 k-point) to 14 min (54 atoms, 121 k-points, bands at 38 k-points, cell with vacuum) on 16 vCPUs, summing to 23 min.", "r²SCAN single point with band energies (18 atoms, 32 k-points, bands at 1 k-point, spin-polarised): 20 s on 4 vCPUs (AMD EPYC).", "HSE06 single point with band energies (18 atoms, 32 k-points, bands at 5 k-points, spin-polarised): 62 s on 16 vCPUs (Intel Xeon).", "HSE06 single point, 3 runs (spin-polarised, cell with vacuum): from 4.8 min (36 atoms, 16 k-points) to 19 min (72 atoms, 8 k-points) on 16 vCPUs (AMD EPYC), summing to 38 min.", "HSE06 single point (72 atoms, 12 k-points, spin-polarised, cell with vacuum): 11 min on 32 vCPUs (Intel Xeon).", "Together these used 61 vCPU-hours.", "These runs were for 4 cuts of its faces together."]}}